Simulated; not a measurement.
{"formula": "GdCu3Mn4O12", "space_group": "Im-3", "property": "orbital make-up of the electronic states", "method": {"name": "r²SCAN+U (U = 3 eV on Cu and 1.7 eV on Mn), with Löwdin's projections of the states", "program": "our DFT code", "known_error": "In our tests on eleven compounds of Cr to Ni, VASP's U, which acts on other orbitals than our DFT code's, gave the d states 1 to 9 points more of the valence edge, in one made the lowest empty state another band's, and moved the d states' centre up by up to 0.4 eV and the anion's p down by up to 0.6 in the five where those were compared, while another choice of orbitals often changes a share by 10 to 60% of itself."}, "notes": ["Our DFT code projects the states on free atoms' orbitals, made orthogonal by Löwdin's method, and our own script averages over energy, so counts and shares are approximate.", "A shell's centre is the mean energy of the middle 80% of its filled states, over all its element's atoms, and its marks are the means around their 10% and 90% points. Its count includes its share of the bonds, so a formally empty shell has one too.", "What a shell has below the lowest energy that is counted, as in the 2s bands of N, O and F, is left out, so its count can be short.", "r²SCAN puts Gd's filled 4f states about 3 eV too high, and its empty ones too low.", "Energies are from the Fermi level, and states are counted down to −12 eV. A shell may have gaps between its marks, so its centre is a mean and needn't be a level. Weight in a distant band can pull a mark far out, and the centre too.", "The U lowers the filled states of the shell that it acts on and raises the empty ones, so these figures depend on its size.", "Densities of states are of both spins, and are converged to about 5%, except beside narrow peaks and in dips. Those at the Fermi level are averaged over about 0.1 eV, so beside a steep edge they take in its tail.", "The rest of the states lies in shells that aren't named, such as most elements' outer s, or in no orbital, as between the atoms. Most metals' empty p shells aren't projected on, so their neighbours' counts and shares take in part of that weight.", "The d shell of Gd is wide enough to take in part of the neighbours' states, so its weight in the filled states and at the Fermi level can be too high.", "These states are calculated without spin–orbit coupling, which would split Gd 4f.", "The remaining notes are on the crystal's structure and ground state.", "r²SCAN+U can choose the wrong magnetic order, or give one to a crystal that really has none."], "caution": "The crystal's structure or ground state is in some doubt; see the notes after the results.", "structure": {"cell": {"a": 7.273}, "sites": [["Gd", "2a", 0, 0, 0], ["Cu", "6b", 0, 0.5, 0.5], ["Mn", "8c", 0.25, 0.25, 0.25], ["O", "24g", 0, 0.1793, 0.2986]], "relaxed_in": "r²SCAN+U (U = 3 eV on Cu and 1.7 eV on Mn)", "starting_structure": "a calculated one from the Materials Project"}, "values": {"filled_shells": {"Gd 5d": {"electrons_per_atom": 1.1, "centre_eV": -4.36, "lower_mark_eV": -7.1, "upper_mark_eV": -2.1}, "Gd 4f": {"electrons_per_atom": 7.1, "centre_eV": -3.79, "lower_mark_eV": -4.1, "upper_mark_eV": -3.4}, "Cu 3d": {"electrons_per_atom": 9.2, "centre_eV": -4.25, "lower_mark_eV": -6.5, "upper_mark_eV": -2.5}, "Mn 3d": {"electrons_per_atom": 4.8, "centre_eV": -5.0, "lower_mark_eV": -7.1, "upper_mark_eV": -2.1}, "O 2p": {"electrons_per_atom": 5.0, "centre_eV": -4.2, "lower_mark_eV": -6.9, "upper_mark_eV": -1.8}}, "states_at_the_fermi_level_per_eV_per_atom": 0.14, "mean_states_per_eV_per_atom_in_ranges_from_the_fermi_level": {"−1.5 to 0 eV": 0.13, "−0.3 to 0 eV": 0.13, "0 to 0.3 eV": 0.19, "0 to 1.5 eV": 0.15}, "shares_at_the_fermi_level_percent": {"Mn 3d": 54, "O 2p": 32, "Cu 3d": 5, "the rest": 10}, "states_at_the_fermi_level_per_eV_per_atom_of_its_element": {"Gd 5d": 0.004, "Gd 4f": 0.003, "Cu 3d": 0.048, "Mn 3d": 0.38, "O 2p": 0.075}}, "ground_state": {"method": "r²SCAN+U", "program": "our DFT code", "energy_above_hull_meV_per_atom": 0, "magnetic_order": "ferrimagnetic", "kind_of_order_is_decided_in_this_method": false}, "notes_on_the_results": {"notes": ["Within 1.5 eV of the Fermi level the density of states, per eV and atom and averaged over about 0.1 eV, is highest (0.63) at the lower end of that range. Unaveraged, it is under 0.002, as in a gap or a very light band, from about −0.98 to −0.63 eV.", "The remaining notes are on the crystal's structure and ground state.", "The magnetic order is undecided, since the lowest states are too close to rank with confidence.", "The Mn ions lie on a symmetry axis and, by a rough count from the net moment, may have their d level partly filled, and no run started from a Jahn–Teller distortion that alternates from ion to ion. So r²SCAN+U could have missed a gap that needs such a distortion, or an order of the orbitals or charges.", "The electrons with a U may settle in several states, and this is the lowest that a search found in this cell.", "The ground state's Fermi level lies about 0.6 eV above a gap of about 0.4 eV, with 1 electron between them for every 20 atoms.", "The crystal comes out as a metal with its U, which suits insulators: a U favours moments, and an order of charges or orbitals that would open a gap can be missed."]}, "run_times": {"this_property": ["Our DFT code, r²SCAN+U single point with density of states (20 atoms, 7×7×7 k-mesh, 13×13×13 k-mesh for the density of states, spin-polarised): 73 s on 16 vCPUs (AMD EPYC)."]}}